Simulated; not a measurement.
{"material": "amorphous Sb₃₉Ge₂₈Se₃₃", "nominal_atomic_percent": {"Ge": 28.0, "Sb": 39.0, "Se": 33.0}, "how_its_cells_were_made": "A learned potential (a NEP) cooled 6 melts of about 100 atoms (starting temperature 1200 K) at 0.7 K/ps, under 0.3 GPa, and another, PET-MAD, annealed them. VASP, in r²SCAN+rVV10 without spin, then relaxed each glass's atoms and volume at 0 K. The melts were cooled under a load, which was chosen to bring six trial glasses near their measured densities. So fast a quench leaves more disorder than a real glass has, and the composition may really crystallise or unmix.", "cell": "Number 1 of 6. One cell's values scatter about the glass's.", "atoms_in_the_cell": {"Ge": 27, "Sb": 38, "Se": 32}, "structure": {"method": "A learned potential's quench, last relaxed in r²SCAN+rVV10 by our DFT code.", "cubic_cell_side_angstrom": 14.113, "positions_angstrom": {"Ge": [[7.71, 7.94, 2.34], [2.74, 5.28, 12.31], [11.35, 9.35, 4.46], [7.98, 5.52, 2.5], [1.02, 10.85, 10.71], [6.2, 12.44, 10.87], [4.56, 12.44, 1.32], [3.3, 11.59, 4.66], [6.34, 4.65, 4.2], [1.34, 1.55, 8.53], [11.28, 1.59, 8.35], [1.57, 2.42, 12.2], [5.42, 2.5, 3.33], [12.24, 9.65, 7.88], [9.13, 10.29, 4.52], [0.63, 9.06, 3.52], [1.52, 7.56, 7.12], [4.28, 5.69, 5.06], [8.5, 1.77, 1.57], [13.06, 9.72, 11.68], [7.43, 4.02, 6.36], [12.32, 13.73, 4.44], [5.58, 0.32, 0.23], [2.77, 13.01, 11.94], [13.06, 0.01, 11.7], [6.11, 10.99, 2.55], [3.84, 3.69, 6.4]], "Sb": [[9.38, 5.61, 9.41], [1.41, 3.98, 7.43], [6.56, 4.58, 12.12], [12.32, 4.93, 1.81], [8.68, 11.66, 2.28], [9.21, 9.35, 0.69], [13.38, 11.05, 4.72], [11.62, 7.53, 6.33], [2.46, 7.48, 10.75], [0.03, 6.85, 5.0], [8.42, 4.15, 0.26], [10.31, 2.6, 12.55], [12.19, 11.56, 1.85], [9.56, 11.25, 10.08], [13.41, 0.8, 6.85], [3.39, 1.58, 4.85], [0.46, 11.57, 0.3], [8.69, 11.71, 6.7], [11.21, 6.3, 13.67], [13.6, 3.37, 5.36], [4.74, 6.39, 9.34], [1.46, 2.96, 3.28], [0.85, 10.01, 8.08], [3.29, 13.53, 8.9], [5.75, 0.14, 7.43], [11.72, 8.71, 1.92], [13.78, 7.46, 12.88], [1.71, 12.49, 6.68], [1.25, 8.8, 0.77], [5.7, 2.94, 8.17], [0.45, 6.1, 9.1], [6.19, 8.42, 10.82], [4.28, 8.35, 13.04], [11.92, 11.68, 13.04], [11.33, 4.22, 7.78], [4.21, 7.78, 6.81], [12.35, 2.25, 0.61], [9.82, 3.03, 5.59]], "Se": [[8.2, 9.79, 8.38], [10.26, 5.51, 3.4], [3.48, 3.28, 11.09], [14.07, 2.27, 10.43], [5.68, 11.66, 4.81], [13.82, 12.74, 9.8], [7.91, 8.25, 4.7], [11.68, 4.61, 11.69], [11.27, 9.01, 10.09], [7.74, 11.19, 12.16], [7.48, 13.81, 9.42], [3.8, 11.35, 13.5], [5.01, 0.25, 11.96], [7.94, 0.18, 14.0], [5.5, 8.76, 1.92], [0.99, 4.2, 13.65], [7.82, 6.84, 12.17], [2.93, 9.28, 4.18], [8.29, 3.45, 10.28], [11.25, 11.85, 7.47], [4.47, 5.9, 13.89], [4.64, 11.12, 9.74], [1.66, 0.51, 13.55], [7.35, 1.08, 3.57], [9.46, 0.82, 6.98], [2.62, 5.54, 3.37], [13.93, 0.51, 2.96], [10.82, 0.63, 10.53], [2.69, 12.94, 2.71], [10.68, 1.04, 2.17], [7.69, 6.15, 7.43], [4.82, 2.46, 0.97]]}}, "density": {"method": "The volume that VASP's r²SCAN+rVV10 gave after the learned potential's quench.", "known_error": "It was about 4% under the measured density in 32 chalcogenide glasses and films.", "g_per_cm3": 5.38}, "thermal_conductivity": {"method": "Calculated by the harmonic theory of Allen and Feldman, in r²SCAN+rVV10 without spin, by our plane-wave PAW DFT code. That relaxed the cell's atoms again at its volume, to 0.003 eV/Å, and found its force constants by perturbation theory, at 300 eV and Γ. They were interpolated to 4×4×4 wavevectors. The long-ranged forces of the Born charges are left out in this cell, where the filled and empty levels at that k-point, which may be a defect's, lie within 0.5 eV, and the levels there are smeared by 0.05 eV. A mode's diffusivity sums its couplings to the others by the heat flux, and we gave that sum's delta function a Gaussian's standard deviation of 0.38 meV, which is four spacings of the lower half of the modes. The modes have Bose–Einstein statistics, and the structure is frozen at every temperature. Anharmonicity, the long free paths of sound waves, any electrons' heat and a film's interfaces are left out.", "known_error": "It usually reads low, and it failed its check on changes. For about 35 chalcogenide glasses and films at room temperature, it gave a median of about 0.75 of the measured value, and 0.6 to 1.15 for eight in ten. Most bulk selenides read about 0.7, as did Ge₂Sb₂Te₅, the best-measured film, while one laboratory's films and two Te-rich glasses mostly read high. It followed the changes among bulk Ge–Ga–Se glasses, but among like tellurides it did worse than assuming none. Other temperatures are unchecked, and many such glasses soften or crystallise below 600 K.", "at_300_k_w_per_m_k": 0.167, "along_x_y_and_z_at_300_k_w_per_m_k": [0.17, 0.161, 0.17], "by_temperature_w_per_m_k": {"100 K": 0.154, "150 K": 0.162, "200 K": 0.165, "250 K": 0.166, "300 K": 0.167, "400 K": 0.168, "500 K": 0.168, "600 K": 0.168}}, "run_times": ["r²SCAN+rVV10 relaxation, perturbation theory and Allen–Feldman sums in our DFT code (97 atoms): 827 s on 16 vCPUs (AMD EPYC)."]}